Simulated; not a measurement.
{"formula": "Y5GeSe4", "space_group": "Immm", "property": "electric field gradients and quadrupole couplings", "method": {"name": "r²SCAN", "program": "dft", "known_error": "In our tests on 74 crystals, 83 quadrupole couplings of various elements lay typically 10% from the measured ones, and within 25% four times in five, though small ones can be far off."}, "notes": ["The gradients are for atoms at rest. Vzz is the tensor's principal value of largest size. A coupling is the size of eQVzz/h, for the isotope's tabulated quadrupole moment Q (Stone, IAEA, INDC(NDS)-0833, 2021). A site's number counts its element's sites in the structure's order.", "The remaining notes are on the crystal's structure and ground state.", "Another structure of this formula, one from Alexandria in space group I4/m, lies 19 meV per atom below the crystal."], "caution": "Some of these results are doubtful; see the notes after them.", "structure": {"cell": {"a": 4.105, "b": 5.777, "c": 20.497}, "sites": [["Y", "2a", 0, 0, 0], ["Y", "4i", 0, 0, 0.2007], ["Y", "4i", 0, 0, 0.4046], ["Ge", "2d", 0.5, 0, 0.5], ["Se", "4j", 0.5, 0, 0.1018], ["Se", "4j", 0.5, 0, 0.3003]], "relaxed_in": "r²SCAN", "starting_structure": "a calculated one from the Alexandria database"}, "values": {"sites": {"Y1": {"Vzz_1e21_V_per_m2": -9.04, "asymmetry": 0.01}, "Y2": {"Vzz_1e21_V_per_m2": 0.36, "asymmetry": 0.4}, "Y3": {"Vzz_1e21_V_per_m2": 3.26, "asymmetry": 0.4}, "Ge": {"Vzz_1e21_V_per_m2": 2.86, "asymmetry": 0.55, "Vzz_axis": "along b (towards a neighbouring Y)", "isotope": "73Ge", "quadrupole_coupling_size_MHz": 13.6, "highest_NQR_line_MHz": 2.21}, "Se1": {"Vzz_1e21_V_per_m2": -1.95, "asymmetry": 0.19}, "Se2": {"Vzz_1e21_V_per_m2": -0.95, "asymmetry": 0.9}}}, "ground_state": {"method": "r²SCAN", "program": "dft", "energy_above_hull_meV_per_atom": 19, "magnetic_order": "none"}, "notes_on_the_results": {"notes": ["By Löwdin's projections, Ge's p orbital along the axis of Vzz holds 1.13 electrons, and the two across it 1.16 each on average. These counts move charge from anions to cations, so they compare only between sites with like neighbours, and to about 0.03 electron. In our tests an imbalance of under 0.2 electron followed the gradient poorly.", "At Y1, Y2, Y3, Se1 and Se2, a coarser mesh of k-points may change the gradient by up to a quarter, or by 0.04 × 10²¹ V/m² where it is small.", "Where the asymmetry is near 1, Vzz's sign and axis say little."]}, "run_times": {"this_property": ["r²SCAN single point with electric field gradients, 2 runs (10 atoms): 16 s (972 k-points) and 23 s (1,620 k-points) on 16 vCPUs (AMD EPYC).", "r²SCAN single point (10 atoms, 392 k-points): 48 s on 4 vCPUs (AMD EPYC).", "Together these used 14 vCPU-minutes."]}}